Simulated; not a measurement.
{"film": "amorphous In–Ga–Zn oxide (In:Ga:Zn = 10:1:1)", "defect": "an oxygen vacancy", "method": "Plane-wave PAW DFT in VASP 6.6.1, with the potentials In_d, Ga_d_GW, Zn, O and H, at 450 eV, in a periodic amorphous cell of about 72 metal atoms, made self-consistent at the one k-point (¼, ¼, ¼). Each run begins with a rough one in PBEsol, which in a charged cell gives a BRMIX warning, as it starts from neutral atoms. Every run is a single point at a structure that r²SCAN relaxed in our DFT code, in a cell that a learned potential had quenched. A defect's structure is a minimum from a search about one site. It needn't be the lowest there, nor its charge the stable one. The cell has one defect for about 100 O, and a uniform background cancels any charge. Its O are matched to the perfect film's by the least movement, which also names any vacant site, and a distance from the defect is from the nearest of that site and its H. The O K edge is the absorption of X-rays by one O's 1s electron, in the dipole approximation, as the mean of three polarisations. The cell is made self-consistent, without spin, with a whole 1s electron or half of one taken from that O and from the cell, in the meta-GGA r²SCAN or LAK. With that density held, the empty levels are found at four special k-points. A line's energy is its level, plus the cost in total energy of the whole hole in the same functional, plus one constant for each method, which puts crystalline ZnO's highest peak at 537.6 eV, the median of seven published spectra, which span 1.1 eV. Lines are Gaussians, 1 eV wide at half height, and there are no vibrations or excitations of a second electron. Everything is for 528 to 548 eV. The edge is where the cross-section first reaches 0.25 Mb, the mean energy is weighted by it, and a peak is a maximum that stands out by 3% of the highest. An initial-state shift is the depth of r²SCAN's 1s level with no hole, less the mean in the perfect cell. For that, the levels of the half of the atoms that lie furthest from the defect are aligned with the perfect cell's. The O is the hydroxyl's, or at a vacancy the one within 4 Å whose level the vacancy changes most, up or down. It's compared with the O at the same site of the perfect film. A film's spectrum would be the mean over all its O. The initial-state shifts aren't corrected for the charged defect's periodic images or background. In, Ga and Zn count as bonded to O within 2.65, 2.35 and 2.5 Å, and to H within 2.45, 2.2 and 2.25, and H to O within 1.3.", "film's_making": "The film is modelled by 7 cubic, periodic and stoichiometric cells of 177 atoms, with no surface and no hydrogen of their own. A learned potential cooled each from a melt, at 30 K/ps from 1,900 to 700 K, at no pressure. Most compositions were cooled more slowly, but those like this one then tend to crystallise. 1 more of this film's cells was dropped for beginning to crystallise. r²SCAN relaxed the cells to zero pressure, though a cube keeps a shear stress of about 1 GPa, and aged them: it put a vacancy (neutral, and +2) or a proton at each O, or a hydride beside each metal atom, relaxed, undid that and relaxed again, and kept any form that was over 0.04 eV lower with no O–O or metal–metal bond. A wider search can still find lower ones. A sputtered or ALD film isn't made so, and its structure may differ.", "known_errors": "At three sites in r²SCAN with a whole hole, a 3×3×3 mesh in place of the four k-points changed the cross-section by 1% on average, and moved the edge and peaks by at most 0.1 eV, though a faint peak can come or go. No larger cell was tried, and no second code has repeated a spectrum.", "lab_check": "Six measured peaks of crystalline β-Ga₂O₃, In₂O₃ and Mg(OH)₂ were compared with our nearest ones. On the scale that we had fixed beforehand, from the highest peaks of ZnO and MgO, r²SCAN's with a whole hole were 1.0 eV off on average, or 30% of the peaks' spacing, which misses our bar of 15%. That matched different peaks of MgO, so after seeing the spectra we set the scale here on ZnO alone. On it the miss is 0.5 eV (15%) with a whole hole in either functional, which is no fresh test. Half a hole does as well on the oxides, but gives no separate first peak in the hydroxide. The heights weren't checked, and we found no measured spectrum of a film like these or of a defect.", "series": "O K edges: oxygen vacancies in amorphous In–Ga–Zn oxide (In:Ga:Zn = 10:1:1)", "cell": {"name": "cell 5, site 176", "atoms_with_no_defect": "In60 Ga6 Zn6 O105", "side_Å": 13.35, "film's_density_g/cm³": 6.57}, "charge": "+2", "metals_about_the_vacant_site_in_the_perfect_film": "In4", "atoms_within_4_Å_of_the_defect_or_described_below,_by_their_numbers_in_this_cell,_xyz_in_Å": "the vacant site: 0.00 0.00 0.00; O 117: 1.78 -0.24 -1.23; In 47: 0.46 -1.88 -1.14; O 89: -1.56 1.66 0.03; In 20: -0.80 1.11 1.93; In 9: 2.20 1.53 -0.20; O 76: 0.94 2.21 1.34; In 42: -0.85 1.10 -2.38; O 88: 0.63 2.35 -1.62; O 113: -0.41 -0.95 -2.78; O 147: -1.81 -0.72 2.26; O 142: 1.28 -1.96 2.11; O 91: -0.32 -3.15 0.23; O 123: 3.30 0.26 1.11; In 22: -0.32 3.48 0.03; O 156: 0.40 0.20 3.54; In 1: 2.41 -0.33 2.89; O 169: 2.32 -2.91 -1.06; In 33: -0.33 -1.82 3.42; Ga 63: -3.30 -1.49 1.47; O 90: -3.91 -0.46 0.01", "O": "atom 117", "is": "the most changed O within 4 Å", "neighbours_(and_how_many_O_each_metal_has)": "In at 2.05 Å (5 O), In at 2.09 Å (6 O), In at 2.10 Å (4 O)", "from_the_defect_Å": 2.18, "in_the_perfect_film": "In at 1.97 Å (5 O), In at 2.10 Å (6 O), In at 2.20 Å (5 O)", "moved_from_there_Å": 0.57, "initial-state_shift_in_r²SCAN_eV": 0.13, "of_which_the_change_from_the_perfect_film_eV": 0.59, "absorption_in_the_perfect_film": {"cross-section_in_Mb_at_every_0.5_eV_from_528_eV": {"r²SCAN, whole hole": "0.00 0.00 0.00 0.03 0.08 0.18 0.34 0.55 0.71 0.77 0.68 0.60 0.59 0.59 0.54 0.48 0.46 0.50 0.60 0.65 0.65 0.70 0.71 0.61 0.55 0.53 0.51 0.47 0.42 0.42 0.44 0.45 0.48 0.54 0.57 0.52 0.43 0.40 0.39 0.36 0.33", "r²SCAN, half a hole": "0.00 0.00 0.02 0.05 0.10 0.20 0.36 0.56 0.81 0.91 0.80 0.70 0.67 0.63 0.58 0.53 0.53 0.63 0.70 0.70 0.76 0.83 0.79 0.72 0.69 0.67 0.61 0.53 0.51 0.52 0.52 0.52 0.56 0.63 0.66 0.60 0.53 0.49 0.45 0.41 0.39", "LAK, whole hole": "0.00 0.00 0.01 0.04 0.10 0.20 0.37 0.56 0.69 0.69 0.60 0.55 0.60 0.62 0.53 0.45 0.45 0.50 0.58 0.61 0.61 0.67 0.68 0.58 0.53 0.51 0.49 0.46 0.42 0.41 0.44 0.46 0.49 0.53 0.56 0.50 0.42 0.40 0.38 0.34 0.31"}, "peaks_in_eV_(and_Mb)": {"r²SCAN, whole hole": "532.4 (0.77), 538.8 (0.72), 545.0 (0.57)", "r²SCAN, half a hole": "532.4 (0.91), 538.5 (0.83), 544.9 (0.67)", "LAK, whole hole": "532.2 (0.70), 534.3 (0.63), 538.8 (0.70), 544.9 (0.56)"}, "edge_eV": {"r²SCAN, whole hole": 530.76, "r²SCAN, half a hole": 530.68, "LAK, whole hole": 530.68}, "mean_energy_eV": {"r²SCAN, whole hole": 538.69, "r²SCAN, half a hole": 538.77, "LAK, whole hole": 538.7}}, "absorption_with_the_defect": {"cross-section_in_Mb_at_every_0.5_eV_from_528_eV": {"r²SCAN, whole hole": "0.00 0.00 0.00 0.01 0.03 0.12 0.38 0.82 0.96 0.82 0.71 0.56 0.50 0.47 0.45 0.46 0.50 0.53 0.50 0.51 0.58 0.64 0.64 0.60 0.51 0.45 0.47 0.49 0.48 0.48 0.50 0.52 0.51 0.48 0.46 0.42 0.43 0.48 0.50 0.47 0.45", "r²SCAN, half a hole": "0.00 0.00 0.00 0.02 0.06 0.16 0.41 0.75 0.98 1.04 0.90 0.70 0.65 0.56 0.50 0.53 0.59 0.59 0.58 0.63 0.68 0.73 0.75 0.66 0.58 0.58 0.60 0.56 0.52 0.53 0.58 0.61 0.60 0.55 0.50 0.48 0.52 0.56 0.55 0.53 0.51", "LAK, whole hole": "0.00 0.00 0.00 0.01 0.04 0.16 0.48 0.88 0.90 0.75 0.61 0.48 0.47 0.49 0.48 0.47 0.49 0.51 0.48 0.49 0.56 0.61 0.61 0.58 0.48 0.43 0.45 0.49 0.49 0.48 0.49 0.51 0.49 0.47 0.45 0.42 0.42 0.47 0.48 0.45 0.44"}, "peaks_in_eV_(and_Mb)": {"r²SCAN, whole hole": "531.9 (0.97), 536.5 (0.53), 538.8 (0.65), 543.6 (0.52), 546.9 (0.50)", "r²SCAN, half a hole": "532.4 (1.05), 538.8 (0.75), 543.6 (0.61), 546.6 (0.56)", "LAK, whole hole": "531.7 (0.94), 536.4 (0.51), 538.6 (0.61), 543.5 (0.51), 546.8 (0.49)"}, "edge_eV": {"r²SCAN, whole hole": 530.81, "r²SCAN, half a hole": 530.72, "LAK, whole hole": 530.69}, "mean_energy_eV": {"r²SCAN, whole hole": 538.74, "r²SCAN, half a hole": 538.74, "LAK, whole hole": 538.71}}, "change_from_the_perfect_film_eV": {"edge": {"r²SCAN, whole hole": 0.06, "r²SCAN, half a hole": 0.04, "LAK, whole hole": 0.01}, "mean energy": {"r²SCAN, whole hole": 0.05, "r²SCAN, half a hole": -0.03, "LAK, whole hole": 0.01}}, "run_times": ["r²SCAN ground state, with core levels and field gradients, in VASP, 2 runs (176 to 177 atoms): 717 to 831 s each on 16 vCPUs (AMD EPYC).", "r²SCAN single point with a core hole, and its absorption at that density, in VASP, 2 runs (176 to 177 atoms): 1,247 to 2,540 s each on 16 vCPUs (AMD EPYC).", "r²SCAN single point with half a core hole, and its absorption at that density, in VASP, 2 runs (176 to 177 atoms): 2,477 to 3,171 s each on 16 vCPUs (AMD EPYC, Intel Xeon).", "LAK single point with a core hole, and its absorption at that density, in VASP, 2 runs (176 to 177 atoms): 2,750 to 3,920 s each on 16 vCPUs (AMD EPYC, Intel Xeon).", "LAK ground state, with core levels and field gradients, in VASP, 2 runs (176 to 177 atoms): 804 to 873 s each on 16 vCPUs (Intel Xeon)."]}